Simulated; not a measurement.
{"series": "Exchange of Cl in SnCl4 with a co-reactant, in the gas", "what_changes": "the co-reactant", "about": "These values are gathered from the members' own records, and the series may have further members that aren't given here. A pair of members is compared in the methods that have both. The methods disagree on it if two put it in opposite orders, each by more than any stated margin, and it's otherwise too close to tell if one is within that margin. Signs are counted likewise. A percentage is null where the mean size is within the margin. Agreement between methods doesn't show that they're right.", "quantities": [{"quantity": "the reaction's enthalpy at 298 K, in kJ/mol", "methods_and_checks": ["Single points, in Gaussian bases, on PBE0-D3(BJ) structures, with shared vibrational and spin–orbit terms. CCSD(T) is in a triple-zeta basis, with MP2's correction to quadruple zeta. A member may never have been made. The check that follows covers only the members that are marked as within it. On 30 measured exchange enthalpies (nearly all the mean, per ligand, of replacing all of a centre's halides, methyls or hydrides with HF or water), ωB97M-V is off by a mean of 5 kJ/mol (11%), and passes the marks that were set beforehand."], "members": [{"member": "HF, which leaves F on the centre and gives H–Cl", "ωB97M-V": 29.2, "PBE0-D3(BJ)": 35.5, "r²SCAN-D4": 25.0, "ωB97M(2)": 28.5, "CCSD(T)": 32.9}, {"member": "NH3, which leaves NH2 on the centre and gives H–Cl", "ωB97M-V": 66.8, "PBE0-D3(BJ)": 68.6, "r²SCAN-D4": 68.4, "ωB97M(2)": 65.3, "CCSD(T)": 62.8}, {"member": "H2O, which leaves OH on the centre and gives H–Cl", "ωB97M-V": 54.8, "PBE0-D3(BJ)": 58.7, "r²SCAN-D4": 52.4, "ωB97M(2)": 52.4, "CCSD(T)": 53.2}, {"member": "H2S, which leaves SH on the centre and gives H–Cl", "ωB97M-V": 17.8, "PBE0-D3(BJ)": 14.0, "r²SCAN-D4": 17.4, "ωB97M(2)": 16.8, "CCSD(T)": 15.4}], "agreement": {"margin": 4.0, "all methods": {"on_each_member's_sign": {"agree": 4, "disagree": 0}, "on_each_pair's_order": {"agree": 6, "disagree": 0}}, "PBE0-D3(BJ) against ωB97M-V": {"on_each_member's_sign": {"agree": 4, "disagree": 0}, "on_each_pair's_order": {"agree": 6, "disagree": 0}, "mean_difference": 2.05, "mean_absolute_difference_as_percent_of_the_mean_size": 9.4, "mean_absolute_difference_in_changes_between_members_as_percent_of_their_mean_size": 18.8}, "r²SCAN-D4 against ωB97M-V": {"on_each_member's_sign": {"agree": 4, "disagree": 0}, "on_each_pair's_order": {"agree": 6, "disagree": 0}, "mean_difference": -1.35, "mean_absolute_difference_as_percent_of_the_mean_size": 5.1, "mean_absolute_difference_in_changes_between_members_as_percent_of_their_mean_size": 11.2}, "ωB97M(2) against ωB97M-V": {"on_each_member's_sign": {"agree": 4, "disagree": 0}, "on_each_pair's_order": {"agree": 6, "disagree": 0}, "mean_difference": -1.4, "mean_absolute_difference_as_percent_of_the_mean_size": 3.3, "mean_absolute_difference_in_changes_between_members_as_percent_of_their_mean_size": 3.2}, "CCSD(T) against ωB97M-V": {"on_each_member's_sign": {"agree": 4, "disagree": 0}, "on_each_pair's_order": {"agree": 6, "disagree": 0}, "mean_difference": -1.07, "mean_absolute_difference_as_percent_of_the_mean_size": 6.9, "mean_absolute_difference_in_changes_between_members_as_percent_of_their_mean_size": 13.8}}}, {"quantity": "the saddle point's enthalpy over the separate reactants at 298 K, in kJ/mol", "methods_and_checks": ["Single points, in Gaussian bases, on PBE0-D3(BJ) structures, with shared vibrational and spin–orbit terms. CCSD(T) is in a triple-zeta basis, with MP2's correction to quadruple zeta. A member may never have been made. The check that follows covers only the members that are marked as within it. A check on 9 measured activation energies (of β-hydride elimination from alkyls of B, Al and Ga, and of the decay of SiH4, Si2H6 and GeH4) missed its marks, as only 5 gave a saddle in PBE0. With ωB97M-V added for such saddles, 9 of the same cases give one, and ωB97M-V is off by a mean of 10 kJ/mol (6.3%), and most on Si2H6, whose saddle lies under its products. Its changes between like molecules are 83% off, and too few are clear for a verdict. Any complex of the two reactants isn't calculated here. Where a Lewis acid meets a base such as NH3 or H2O, the barrier from their complex can be higher by 100 kJ/mol or more."], "members": [{"member": "HF, which leaves F on the centre and gives H–Cl", "ωB97M-V": 58.7, "PBE0-D3(BJ)": 55.5, "r²SCAN-D4": 38.9, "ωB97M(2)": 63.7, "CCSD(T)": 70.3}, {"member": "NH3, which leaves NH2 on the centre and gives H–Cl", "note": "In enthalpy the saddle lies below the separate products, so parting those takes more than this barrier.", "ωB97M-V": 61.3, "PBE0-D3(BJ)": 50.5, "r²SCAN-D4": 47.8, "ωB97M(2)": 63.0, "CCSD(T)": 62.3}, {"member": "H2O, which leaves OH on the centre and gives H–Cl", "ωB97M-V": 61.1, "PBE0-D3(BJ)": 55.9, "r²SCAN-D4": 45.0, "ωB97M(2)": 63.5, "CCSD(T)": 66.7}, {"member": "H2S, which leaves SH on the centre and gives H–Cl", "ωB97M-V": 77.8, "PBE0-D3(BJ)": 54.5, "r²SCAN-D4": 49.9, "ωB97M(2)": 81.5, "CCSD(T)": 81.6}], "agreement": {"margin": 4.0, "all methods": {"on_each_member's_sign": {"agree": 4, "disagree": 0}, "on_each_pair's_order": {"agree": 0, "disagree": 1, "too_close_to_tell": 5}}, "PBE0-D3(BJ) against ωB97M-V": {"on_each_member's_sign": {"agree": 4, "disagree": 0}, "on_each_pair's_order": {"agree": 0, "disagree": 0, "too_close_to_tell": 6}, "mean_difference": -10.6, "mean_absolute_difference_as_percent_of_the_mean_size": 16.4, "mean_absolute_difference_in_changes_between_members_as_percent_of_their_mean_size": 114.6}, "r²SCAN-D4 against ωB97M-V": {"on_each_member's_sign": {"agree": 4, "disagree": 0}, "on_each_pair's_order": {"agree": 2, "disagree": 0, "too_close_to_tell": 4}, "mean_difference": -19.3, "mean_absolute_difference_as_percent_of_the_mean_size": 29.9, "mean_absolute_difference_in_changes_between_members_as_percent_of_their_mean_size": 81.6}, "ωB97M(2) against ωB97M-V": {"on_each_member's_sign": {"agree": 4, "disagree": 0}, "on_each_pair's_order": {"agree": 3, "disagree": 0, "too_close_to_tell": 3}, "mean_difference": 3.2, "mean_absolute_difference_as_percent_of_the_mean_size": 4.9, "mean_absolute_difference_in_changes_between_members_as_percent_of_their_mean_size": 19.5}, "CCSD(T) against ωB97M-V": {"on_each_member's_sign": {"agree": 4, "disagree": 0}, "on_each_pair's_order": {"agree": 3, "disagree": 0, "too_close_to_tell": 3}, "mean_difference": 5.5, "mean_absolute_difference_as_percent_of_the_mean_size": 8.5, "mean_absolute_difference_in_changes_between_members_as_percent_of_their_mean_size": 58.4}}}]}